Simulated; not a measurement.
{"material": "amorphous Ge₄₂Sb₂₇Te₃₁", "family": "infrared chalcogenide glasses", "design": {"base": "Ge", "second": "Te", "second_percent": 31, "third": "Sb", "third_percent": 27, "fourth": null, "fourth_percent": 0}, "nominal_atomic_percent": {"Ge": 42.0, "Sb": 27.0, "Te": 31.0}, "method": "One cell of this glass, which learned potentials quenched from the melt and DFT then relaxed. One cell's values scatter about the glass's. The melts were cooled under a load, which was chosen to bring six trial glasses near their measured densities. So fast a quench leaves more disorder than a real glass has, and the composition may really crystallise or unmix. VASP then calculated the cells in r²SCAN+rVV10 at one k-point, without spin. A cell counts as relaxed if no force is over 0.15 eV/Å. A learned potential proposes how the ions follow a strain or a field, and directions in which it slides are pinned. That can leave one cell's modulus a fifth too high. The moduli are Voigt's averages, an upper bound. Neighbours are counted within 0.4 Å of the sum of their covalent radii but not across four-membered rings, and their means are over the atoms. The mean bond length averages each kind of bond's median. The formation energy is from the elements' crystals and molecules, whose runs had their own cutoff and k-meshes, with no correction. The electrons' responses are plain r²SCAN's. The spectrum is of independent electrons on a finer mesh, with the empty bands raised by HSE06's shift. Tauc's line is fitted where α is 100,000 to 400,000 per cm. The index is at 1550 nm, from that spectrum alone. The index leaves out the defects' absorption, below the Tauc gap or under 0.25 eV in r²SCAN. A nearly gapless cell's index can be a fifth from the others'.", "check_against_measurements": {"summary": "Against measurements on chalcogenide films and glasses, this method's mean error, and its root-mean-square error in a change, were: density 3% low and 4% (32 cases, and 1 with no value); Young's modulus 14% low and 20% (32 cases); index 7% high and 11% (18 cases); dielectric constant κ 4% high and 24% (8 cases, and 2 with no value); Tauc gap 22% low and 29% (27 cases). Over amorphous materials of all sorts, they were 1% high and 2% for 50 bond lengths, and 1% high and 13% for 53 coordination numbers. Between like materials the Tauc gap did no better than predicting no change. There were too few cases to judge dielectric constant κ. No formation energy or thermal conductivity was compared.", "properties": {"density": {"bar": "met", "least_change_taken_as_resolved": "10%"}, "Young's modulus": {"bar": "missed, with an error in a change of 20%, against a bar of 13% and 44% for predicting no change", "least_change_taken_as_resolved": "22%"}, "refractive index": {"bar": "missed, with an error in a change of 11%, against a bar of 3.5% and 22% for predicting no change", "least_change_taken_as_resolved": "13%"}, "mean bond length": {"bar": "missed, with an error in a change of 2.7% among films, against a bar of 2% and 22% for predicting no change", "least_change_taken_as_resolved": "4%"}, "mean coordination number": {"bar": "missed, with an error in a change of 13% (15% among films), against a bar of 10% and 69% for predicting no change", "least_change_taken_as_resolved": "17%"}}, "failed": {"Tauc gap, between like materials": "an error in a change of 29%, against a bar of 9% and 24% for predicting no change"}}, "atoms_in_the_cell": {"Ge": 43, "Sb": 28, "Te": 32}, "density_g_per_cm3": 5.664, "youngs_modulus_gpa": 33.845, "mean_coordination": 3.107, "mean_bond_length_angstrom": 2.687, "formation_energy_ev_per_atom": 0.11, "bulk_modulus_gpa": 24.499, "shear_modulus_gpa": 13.327, "failures": [], "structure_from_the_learned_potential": {"cubic_cell_side_angstrom": 14.58, "positions_angstrom": {"Ge": [[3.554, 13.634, 12.234], [9.381, 3.321, 2.025], [2.019, 12.676, 1.268], [2.551, 2.406, 10.199], [7.858, 2.914, 5.405], [11.258, 6.503, 2.207], [7.761, 13.667, 5.018], [0.588, 5.641, 12.173], [0.591, 7.041, 2.926], [11.95, 6.587, 10.4], [10.029, 1.027, 10.79], [12.91, 12.464, 2.133], [13.317, 3.893, 4.878], [5.009, 5.202, 3.516], [0.549, 1.708, 8.919], [9.158, 9.783, 2.833], [0.658, 11.187, 10.793], [7.433, 4.845, 6.876], [6.952, 9.179, 1.785], [13.586, 8.314, 9.934], [9.981, 13.382, 9.605], [8.573, 12.527, 12.985], [12.008, 10.244, 9.999], [2.78, 10.935, 9.527], [5.164, 5.096, 0.856], [13.505, 14.517, 9.521], [5.528, 10.177, 14.412], [11.119, 8.915, 1.698], [13.941, 3.815, 8.733], [4.592, 1.235, 4.35], [3.837, 14.018, 0.097], [3.766, 1.983, 0.538], [9.952, 9.507, 8.861], [6.113, 2.967, 3.678], [1.502, 9.854, 12.805], [12.198, 7.723, 5.953], [1.058, 7.895, 11.289], [9.237, 12.185, 3.483], [2.31, 3.834, 12.198], [9.65, 11.669, 7.692], [12.992, 6.235, 4.035], [1.056, 3.858, 5.634], [11.834, 5.583, 14.538]], "Sb": [[11.828, 3.346, 7.127], [3.727, 4.214, 8.612], [4.896, 14.044, 8.182], [5.024, 7.169, 12.493], [6.895, 3.506, 9.134], [14.444, 5.976, 0.13], [4.716, 0.945, 10.712], [11.004, 6.23, 7.868], [13.712, 11.705, 8.565], [7.586, 9.759, 10.231], [1.179, 1.281, 6.383], [2.325, 4.649, 3.435], [10.399, 6.879, 12.615], [13.514, 9.759, 2.497], [14.038, 8.852, 14.349], [3.279, 6.994, 10.147], [3.905, 1.774, 6.854], [3.374, 10.106, 4.109], [13.566, 14.119, 4.163], [11.061, 3.036, 14.489], [1.146, 5.508, 7.682], [8.772, 3.839, 12.853], [13.057, 4.313, 11.161], [11.304, 9.409, 13.639], [8.355, 7.255, 7.582], [8.805, 5.75, 3.027], [14.261, 8.832, 7.381], [9.894, 9.094, 5.365]], "Te": [[8.195, 1.069, 12.701], [3.942, 8.955, 8.296], [8.09, 9.815, 13.02], [4.961, 4.289, 12.504], [6.189, 12.768, 0.35], [7.113, 2.186, 1.4], [7.634, 1.23, 7.419], [12.442, 0.958, 11.814], [1.559, 13.029, 3.848], [7.283, 11.609, 6.659], [11.187, 11.684, 5.411], [2.025, 7.787, 5.053], [5.261, 13.356, 4.048], [10.067, 2.178, 4.287], [13.314, 2.141, 2.871], [2.495, 12.657, 7.611], [1.325, 2.311, 14.037], [2.814, 10.16, 1.295], [7.5, 12.824, 10.456], [1.066, 13.678, 11.506], [4.487, 11.304, 11.503], [5.144, 5.79, 6.127], [3.352, 6.984, 0.27], [7.501, 6.707, 0.707], [14.325, 13.032, 0.022], [2.451, 1.737, 2.902], [10.492, 13.226, 1.405], [11.256, 12.15, 11.711], [5.942, 8.926, 4.142], [7.4, 6.672, 10.226], [9.759, 3.63, 10.093], [11.818, 0.436, 7.496]]}}, "structure_relaxed_by_dft": {"cubic_cell_side_angstrom": 14.6, "positions_angstrom": {"Ge": [[3.565, 13.582, 12.245], [9.439, 3.249, 2.023], [1.965, 12.69, 1.295], [2.506, 2.416, 10.256], [7.954, 2.797, 5.42], [11.205, 6.514, 2.359], [7.83, 13.641, 5.005], [0.59, 5.678, 12.342], [0.104, 7.52, 3.036], [11.973, 6.664, 10.632], [10.139, 0.918, 11.004], [12.831, 12.709, 2.014], [13.453, 3.962, 4.876], [5.044, 5.102, 3.506], [0.512, 1.758, 8.939], [9.062, 9.813, 2.942], [0.606, 11.217, 10.701], [7.51, 4.729, 6.892], [6.911, 9.186, 1.774], [13.624, 8.367, 10.053], [10.059, 13.369, 9.672], [8.428, 12.357, 12.866], [12.166, 10.352, 10.034], [2.775, 10.933, 9.509], [5.114, 5.024, 0.796], [13.396, 0.022, 9.382], [5.424, 10.13, 14.403], [11.039, 8.919, 1.845], [14.035, 3.944, 8.758], [4.721, 1.074, 4.348], [3.832, 13.963, 0.093], [3.877, 1.922, 0.453], [10.197, 9.505, 8.835], [6.195, 2.89, 3.709], [1.378, 9.969, 12.826], [12.056, 7.8, 6.133], [1.047, 7.919, 11.405], [9.313, 12.248, 3.436], [2.319, 3.882, 12.255], [10.149, 11.753, 7.55], [12.86, 6.298, 4.227], [1.185, 3.807, 5.585], [11.969, 5.588, 0.158]], "Sb": [[11.933, 3.686, 7.085], [3.74, 4.22, 8.691], [4.875, 14.078, 8.208], [5.12, 7.185, 12.33], [7.045, 3.41, 9.216], [0.0, 6.158, 0.332], [4.697, 0.949, 10.779], [10.619, 6.839, 8.224], [13.761, 11.749, 8.376], [7.631, 9.563, 9.892], [1.193, 1.235, 6.418], [2.392, 4.474, 3.282], [10.466, 6.86, 12.87], [13.404, 9.999, 2.519], [13.945, 8.988, 14.38], [3.222, 6.995, 10.15], [3.948, 1.78, 6.818], [3.244, 10.032, 4.162], [13.425, 14.309, 4.156], [11.187, 3.035, 14.551], [1.321, 5.5, 7.628], [8.856, 3.78, 12.904], [13.119, 4.368, 11.233], [11.168, 9.439, 13.818], [7.851, 7.312, 7.198], [8.795, 5.648, 3.065], [14.207, 8.825, 7.48], [9.676, 9.131, 5.529]], "Te": [[8.358, 0.95, 12.947], [3.868, 8.932, 8.231], [7.956, 9.652, 12.777], [5.021, 4.314, 12.494], [6.188, 12.691, 0.327], [7.196, 2.013, 1.453], [7.677, 1.137, 7.452], [12.601, 0.973, 11.813], [1.33, 12.963, 3.876], [7.65, 11.521, 6.666], [11.452, 11.79, 5.089], [2.034, 7.522, 4.806], [5.328, 13.176, 4.102], [10.193, 2.142, 4.304], [13.431, 2.314, 2.78], [2.497, 12.652, 7.558], [1.37, 2.407, 14.172], [2.811, 10.163, 1.336], [7.568, 12.736, 10.294], [1.098, 13.686, 11.415], [4.557, 11.309, 11.435], [5.156, 5.704, 6.118], [3.321, 6.903, 0.168], [7.501, 6.659, 0.743], [14.348, 13.172, 14.548], [2.633, 1.61, 2.849], [10.389, 13.321, 1.278], [11.247, 12.122, 11.793], [5.868, 9.107, 4.177], [7.338, 6.576, 10.333], [9.843, 3.454, 10.142], [11.71, 0.864, 7.447]]}}, "run_times": ["melt and quench on a learned NEP in LAMMPS, and an anneal on PET-MAD-S 1.6, 6 runs (97 to 103 atoms): 805 to 1,559 s each on 4 vCPUs (AMD EPYC, Intel Xeon).", "r²SCAN+rVV10 relaxation in VASP, 6 runs (97 to 103 atoms): 514 to 2,310 s each on 16 vCPUs (AMD EPYC, Intel Xeon).", "r²SCAN response to a field in VASP, with no result, 3 runs: 76 to 208 s each on 16 vCPUs (AMD EPYC).", "r²SCAN+rVV10 elastic constants in VASP, 6 runs (97 to 103 atoms): 733 to 1,131 s each on 16 vCPUs (AMD EPYC, Intel Xeon).", "HSE06 levels in VASP, 4 runs (97 to 103 atoms): 133 to 172 s each on 16 vCPUs (AMD EPYC, Intel Xeon).", "r²SCAN optical spectrum in VASP, 4 runs (97 to 103 atoms): 326 to 667 s each on 16 vCPUs (AMD EPYC, Intel Xeon).", "r²SCAN response to a field in VASP (97 atoms): 1,702 s on 16 vCPUs (Intel Xeon).", "r²SCAN+rVV10 force constants in VASP (97 atoms): 539 s on 16 vCPUs (AMD EPYC)."]}